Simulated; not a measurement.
{"fragment": "tmeda", "formula": "C6H16N2", "abbreviations": {"tmeda": "tetramethylethylenediamine, C6H16N2"}, "face": "Ni₂Al₃(10-11)", "about": "Part of a network of reactions for the thermal atomic layer deposition of Ni2Al3 on itself. The slab was cut from the crystal at rev-vdW-DF2's lattice (a = 4.023, c = 4.895 Å), and is 8.5 Å thick, with its lowest 56% of atoms held and Al outermost. In rev-vdW-DF2 it had the lowest surface energy of 27 endings of 9 low-index faces that aren't polar, each in its smallest cell, at chemical potentials midway between those of the film's equilibria with its two neighbouring solids. In rev-vdW-DF2's tests of this slab with Cl, CO and an adatom, a finer k-mesh than the energies' moved an energy of adsorption by up to 0.01 eV (0.9%), a wider cell (where the site was the same) by 0.01 eV (0.9%), and more held layers by 0.04 eV (2.9%), where the percentages are of those energies' mean size.", "method": "Plane-wave PAW DFT. rev-vdW-DF2 made the structures and vibrations, from starts that learned potentials proposed, and r²SCAN+rVV10, optB88-vdW and RPBE are single points on those structures. optB88-vdW is close kin to rev-vdW-DF2, so their agreement shows little, and RPBE has no dispersion, so it binds large fragments too weakly. A star marks what is adsorbed. Each fragment is alone in its cell on a clean face, where a film that grows is crowded and rough. Energies are electronic, with no zero-point energy unless they say so. The slab is Al60Ni30, with its lowest 50 atoms held, in a cell of 1.21 nm² by 25 Å, with a dipole correction. Its k-mesh is 2×2 shifted for structures and 3×3 for energies, which are extrapolated from a Gaussian smearing of 0.2 eV. Each energy had a search for lower electronic states. rev-vdW-DF2's also tested for a magnet, and the other methods have spin only where it found one. Free molecules and solids were relaxed in rev-vdW-DF2 too, in cells and meshes of their own, and each method has one cutoff for them and the slab. Atoms count as bonded within 1.22 times the sum of their covalent radii plus 0.1 Å, and hollows of different stacking aren't told apart. Wavenumbers are with the slab held still, so by the reduced mass the stretch of a bond to one of its atoms is too low, by up to about half where that atom is much the lighter.", "search": "The learned potential PET-MAD relaxed 112 starts, which were made by docking it at random sites. It then tried 96 changes to the lowest. Another learned potential relaxed 144 more starts. DFT relaxed 2 of the proposed structures.", "known_errors": ["Against 9 binding energies of H, O and small molecules on Ru, Rh and Ir, derived from measurements, the mean absolute error was 0.33 eV (29% of the mean size) in rev-vdW-DF2, 0.49 (43%) in r²SCAN+rVV10, 0.33 (29%) in optB88-vdW and 0.29 (25%) in RPBE. In rev-vdW-DF2, all of them were too strong. RPBE's error is mostly that of NH₃ and two alkanes, which it binds too weakly or not at all. In rev-vdW-DF2, 7 differences between them of over 0.2 eV (0.61 on average) were 25% off, and 100% had the right sign. So rev-vdW-DF2 missed our pass mark (0.2 eV and 25%, with differences under 50% off and 85% right in sign). Trends between faces are barely tested. No measured case had a halogen, a precursor or a large ligand, or was on Mo or a compound.", "A random 75 early fragments were searched again, about three times as hard and from another seed. In rev-vdW-DF2 that found a state over 0.1 eV lower (3% of a mean formation energy) in 6 of them, by at most 0.8 eV. The larger ones among them had had about 50 to 65 starts on PET-MAD, where later ones have 112."], "adsorption_energy_eV": {"reaction": "tmeda(g) → tmeda*", "rev-vdW-DF2": -1.65, "r²SCAN+rVV10": -1.76, "optB88-vdW": -1.72, "RPBE": -0.18, "range": "1.58 eV, 119% of their mean size (0.11 eV without RPBE)", "signs": "agree"}, "formation_energy_eV": {"reaction": "6 CH4(g) + 2 NH3(g) → tmeda* + 7 H2(g)", "rev-vdW-DF2": 4.09, "r²SCAN+rVV10": 4.72, "optB88-vdW": 3.99, "RPBE": 6.97, "range": "2.98 eV, 60% of their mean size (0.73 eV without RPBE)", "signs": "agree"}, "desorption": {"about": "Whole, by detailed balance with an ideal gas, assuming that every collision sticks with no barrier, on 15 sites a nm². It may react sooner. The adsorbate's atoms vibrate harmonically on a rigid slab, with imaginary modes and those under 50 cm⁻¹ raised to that, which understates the entropy of what is loosely bound.", "°C": [200, 300, 400], "rev-vdW-DF2_zero_point_change_on_adsorbing_eV": 0.08, "free_energy_of_adsorption_at_10_Pa_eV": {"rev-vdW-DF2": [-0.11, 0.2, 0.5], "r²SCAN+rVV10": [-0.21, 0.09, 0.39], "optB88-vdW": [-0.17, 0.13, 0.43]}, "log10_rate_constant_per_s": {"rev-vdW-DF2": [2.7, 5.6, 7.5], "r²SCAN+rVV10": [1.6, 4.6, 6.7], "optB88-vdW": [2.0, 5.0, 7.1], "range": [1.1, 1.0, 0.8]}, "unbound_at_this_structure_or_too_weakly_bound_for_a_rate_in": ["RPBE"]}, "in_rev-vdW-DF2": {"bonded": "N to 1 Al (×2)", "bonds_to_the_slab_Å": {"N5–Al(s)": [2.27], "N16–Al(s)": [2.26]}, "own_bonds_Å": {"C1–N5": 1.48, "N5–C6": 1.49, "N5–C10": 1.5, "C10–C13": 1.53, "C13–N16": 1.49, "N16–C17": 1.48, "N16–C21": 1.48}, "bader_charge_e": -0.33, "bader_charges_e": {"C1": 0.28, "N5": -1.07, "C6": 0.27, "C10": 0.28, "C13": 0.28, "N16": -1.07, "C17": 0.28, "C21": 0.26}, "work_function_eV": {"clean": 3.87, "with_it": 2.46}, "largest_move_of_a_slab_atom_Å": 0.36, "wavenumbers_cm-1": "75 78 83 140 146 153 189 207 209 250 272 290 309 325 330 341 437 441 453 480 511 774 798 851 959 964 997 1006 1026 1057 1076 1084 1117 1135 1162 1167 1213 1217 1274 1292 1337 1371 1381 1390 1404 1408 1414 1417 1420 1425 1432 1434 1440 1441 1450 1454 2836 2876 2889 2891 2895 2896 2899 2922 2971 2982 2982 2995 3007 3014 3020 3033", "structure_Å": "C1 0.00 0.00 3.03; H2 1.02 -0.31 2.75; H3 -0.08 0.02 4.14; H4 -0.17 1.00 2.62; N5 -0.97 -0.98 2.47; C6 -0.59 -2.32 2.99; H7 -1.32 -3.06 2.65; H8 0.41 -2.59 2.61; H9 -0.56 -2.29 4.10; C10 -2.35 -0.71 2.96; H11 -2.42 -1.06 4.01; H12 -3.02 -1.36 2.36; C13 -2.79 0.75 2.88; H14 -2.68 1.23 3.88; H15 -2.15 1.33 2.18; N16 -4.20 0.98 2.43; C17 -5.14 0.07 3.15; H18 -6.17 0.36 2.88; H19 -5.00 -0.97 2.83; H20 -5.00 0.17 4.24; C21 -4.56 2.37 2.81; H22 -4.55 2.48 3.91; H23 -3.83 3.07 2.37; H24 -5.56 2.60 2.42; Al(s) -0.95 -1.10 0.21; Al(s) -4.38 0.79 0.18"}, "run_times": ["a search for a fragment's poses with the learned potential PET-MAD (114 atoms): 860 s on 16 vCPUs (AMD EPYC).", "relaxations with a learned potential, and not DFT (114 atoms): 36 s on one shared H100.", "rev-vdW-DF2 relaxation of a slab, 3 runs (90 to 114 atoms): 31 to 229 s each on 16 vCPUs (AMD EPYC, Intel Xeon).", "rev-vdW-DF2 single point on a slab, with a search for lower electronic states, 3 runs (90 to 114 atoms): 43 to 650 s each on 16 vCPUs (AMD EPYC, Intel Xeon).", "r²SCAN+rVV10 single point on a slab, with a search for lower electronic states, 2 runs (90 to 114 atoms): 135 to 177 s each on 16 vCPUs (AMD EPYC).", "optB88-vdW single point on a slab, with a search for lower electronic states, 2 runs (90 to 114 atoms): 32 to 101 s each on 16 vCPUs (AMD EPYC, Intel Xeon).", "RPBE single point on a slab, with a search for lower electronic states, 2 runs (90 to 114 atoms): 38 to 42 s each on 16 vCPUs (AMD EPYC).", "rev-vdW-DF2 force constants of an adsorbate by finite differences in the DFT code, 4 runs (114 atoms): 458 to 1,231 s each on 16 vCPUs (AMD EPYC, Intel Xeon)."]}